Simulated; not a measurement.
{"material": "Mg2Ga5", "space_group": "I4/mmm (139)", "method": "Plane-wave PAW DFT in our DFT code, on a perfect, fully ordered crystal, which may really be disordered, or stable only at another pressure or temperature. The main method, r²SCAN, relaxed it at 0 K within its space group, and searched its primitive cell for a lower electronic or magnetic state. Its Fermi surface is in r²SCAN, PBEsol, LAK (the meta-GGA of Lebeda, Aschebrock and Kümmel), HSE06 and r²SCAN with spin–orbit coupling, all from that structure and any moments, with no further search. Spin–orbit coupling is left out unless it's named. The interpolated bands were cut into sheets at a row of energies, for a thermal mean at 295 K, and Chambers's formula was summed over the electrons' semiclassical orbits on them, without magnetic breakdown. Except in any section on phonons, the scattering isn't calculated. Every state is assumed to have either the same mean free path λ or the same relaxation time, whose size then cancels from the weak-field Hall coefficient. In r²SCAN, PBEsol, LAK, HSE06 and r²SCAN with spin–orbit coupling the sheets are the program's coarser ones, since the run with the usual ones failed. The Hall tensors for assumed scattering in r²SCAN, PBEsol, LAK, HSE06 and r²SCAN with spin–orbit coupling, at 295 K, and any bands' parts of them, come instead from further runs, in which our own code summed the weak-field limit of Chambers's formula over the sheets' triangles, with no orbits. Those sheets were cut at the usual accuracy, though in PBEsol, LAK, HSE06 and r²SCAN with spin–orbit coupling without the program's optional refinement.", "definitions": "The Hall tensor R is that of E = (R B) × J, and is negative for electrons. Its mean is a third of its trace. The Hall density is 1/|eR|, from that mean, and counts the carriers only for a single round pocket. ρλ is the resistivity times an equal path, and its mean is that of the mean conductivity. The Hall mobility is the size of the mean R over the mean resistivity, so in an anisotropic metal it mixes directions. It's left out where the anisotropy is extreme, or puts it above the mobility for every choice of axes. The ballistic conductance is per area of the named plane. x lies along a, y in the plane of a and b, and z at right angles to both.", "tests": "Our tests, as shares of a Hall tensor's largest component (or of 0.5e-10 m³/C, if that is more), for assumed scattering: in the main method, finer meshes and sheets moved about 4,000 metals' tensors at 0 K by a median 0.3%, about one in 100 by over 10%, and the worst by 56%. Our own sum over the triangles stands in for the orbits where the usual sheets failed, where ρλ differs over tenfold between directions, or where the tensors at 0 and 295 K lie very far apart. In PBEsol, VASP with BoltzTraP2 repeated 131 cells of up to 8 atoms within a median 2.5% for equal paths and 5% for equal times, though a tenth were over about 20% off, and the worst 73%. The finer settings moved the mean transverse magnetoresistance at 100 T nm by a median 0.3% of itself and up to 20%, where it's over 0.001%. HSE06's k-mesh is twice as coarse as the others', and neither it nor the phonons' meshes were tested.", "lab_check": "Our Hall coefficients missed their lab check, which was fixed beforehand for equal paths. In 15 nonmagnetic compounds at room temperature, two of them silicides and none an aluminide, the main method's differed from the measured ones by a median 59%, with one sign wrong, and 5 of 14 elements' signs were wrong too. For equal times the compounds' differed by 57%, with no sign wrong. With the phonons' own scattering they differed by 39%, with no sign wrong, in the 14 that gave a value. Most of the measurements are of films or were read off figures, and three doubtful ones were left out. Other studies of three of our worst misses, which we looked for only afterwards, differ from those used by up to tenfold and lie nearer to ours, so these figures may overstate our errors up to twofold.", "series": ["The Ga–Mg system: Hall coefficients"], "doubts": ["Some of these results are doubtful; see the notes after them."], "with_the_phonons'_scattering": "Its phonons weren't calculated, so its stability is unchecked too.", "Hall_coefficient_at_295_K_for_assumed_scattering_1e-10_m3_C": {"r²SCAN": {"equal_mean_free_paths": {"field along a": 4.85, "field along c": -0.576, "mean": 3.04}, "equal_relaxation_times": {"field along a": 5.53, "field along c": 1.48, "mean": 4.18}}, "PBEsol": {"equal_mean_free_paths": {"field along a": 4.87, "field along c": -0.654, "mean": 3.03}, "equal_relaxation_times": {"field along a": 4.58, "field along c": 1.29, "mean": 3.48}}, "LAK": {"equal_mean_free_paths": {"field along a": 4.67, "field along c": -0.194, "mean": 3.05}, "equal_relaxation_times": {"field along a": 5.64, "field along c": 1.45, "mean": 4.24}}, "HSE06": {"equal_mean_free_paths": {"field along a": 4.48, "field along c": -0.388, "mean": 2.86}, "equal_relaxation_times": {"field along a": 5.24, "field along c": 1.43, "mean": 3.97}}, "r²SCAN with spin–orbit coupling": {"equal_mean_free_paths": {"field along a": 4.7, "field along c": -0.538, "mean": 2.96}, "equal_relaxation_times": {"field along a": 5.52, "field along c": 1.53, "mean": 4.19}}}, "its_mean_for_equal_paths": {"sign": "All 5 methods with a value have it positive, though they share that assumption.", "range_across_methods_1e-10_m3_C": 0.19, "as_percent_of_their_mean_size": 6.4}, "from_that_mean": {"r²SCAN": {"sign": "as of holes", "Hall_density_1e22_per_cm3": 2.05, "Hall_density_per_atom": 0.38, "Hall_mobility_for_each_nm_of_path_cm2_V_s": 1.56}, "PBEsol": {"sign": "as of holes", "Hall_density_1e22_per_cm3": 2.06, "Hall_density_per_atom": 0.382, "Hall_mobility_for_each_nm_of_path_cm2_V_s": 1.7}, "LAK": {"sign": "as of holes", "Hall_density_1e22_per_cm3": 2.05, "Hall_density_per_atom": 0.38, "Hall_mobility_for_each_nm_of_path_cm2_V_s": 1.54}, "HSE06": {"sign": "as of holes", "Hall_density_1e22_per_cm3": 2.18, "Hall_density_per_atom": 0.405, "Hall_mobility_for_each_nm_of_path_cm2_V_s": 1.45}, "r²SCAN with spin–orbit coupling": {"sign": "as of holes", "Hall_density_1e22_per_cm3": 2.11, "Hall_density_per_atom": 0.391, "Hall_mobility_for_each_nm_of_path_cm2_V_s": 1.5}}, "by_band_in_r²SCAN_for_equal_paths": {"about": "The bands near the Fermi level, upwards in energy, but for those with next to no part. Two that a screw axis sticks together on a face of the zone count as one.", "bands": [{"percent_of_the_conductivity": 2.9, "part_of_the_mean_Hall_coefficient_1e-10_m3_C": 0.749}, {"percent_of_the_conductivity": 14.8, "part_of_the_mean_Hall_coefficient_1e-10_m3_C": 3.21}, {"percent_of_the_conductivity": 26.6, "part_of_the_mean_Hall_coefficient_1e-10_m3_C": 2.98}, {"percent_of_the_conductivity": 53.4, "part_of_the_mean_Hall_coefficient_1e-10_m3_C": -3.21}, {"percent_of_the_conductivity": 2.3, "part_of_the_mean_Hall_coefficient_1e-10_m3_C": -0.68}]}, "magnetoresistance": {"about": "The rise of the resistivity in a field, in % and to no finer than 0.001, for equal paths. It depends only on the field times the path. A mean is over fields and currents along x, y and z. These values have no lab check.", "transverse_mean": {"r²SCAN": {"100 T nm": 3.4, "1000 T nm": 68.0}, "PBEsol": {"100 T nm": 3.8, "1000 T nm": 73.0}, "LAK": {"100 T nm": 3.2, "1000 T nm": 66.0}, "HSE06": {"100 T nm": 3.2, "1000 T nm": 66.0}, "r²SCAN with spin–orbit coupling": {"100 T nm": 3.2, "1000 T nm": 67.0}}, "longitudinal_mean": {"r²SCAN": {"100 T nm": 1.5, "1000 T nm": 23.0}, "PBEsol": {"100 T nm": 1.6, "1000 T nm": 24.0}, "LAK": {"100 T nm": 1.3, "1000 T nm": 22.0}, "HSE06": {"100 T nm": 1.3, "1000 T nm": 22.0}, "r²SCAN with spin–orbit coupling": {"100 T nm": 1.4, "1000 T nm": 22.0}}, "in_r²SCAN_at_100_T_nm": {"field along x": {"current along x": 1.4, "current along y": 2.4, "current along z": 2.6}, "field along y": {"current along x": 2.4, "current along y": 1.4, "current along z": 2.6}, "field along z": {"current along x": 5.2, "current along y": 5.2, "current along z": 1.7}}}, "Fermi_surface": {"r²SCAN": {"rho_lambda_1e-16_ohm_m2": {"along a": 16.6, "along c": 29.9, "mean": 19.5}, "mean_speed_1e5_m_s": 9.63, "ballistic_conductance_1e15_S_m2": {"(001)": 0.288, "(100)": 0.428, "(110)": 0.418, "(101)": 0.354, "(111)": 0.376}}, "PBEsol": {"rho_lambda_1e-16_ohm_m2": {"along a": 15.2, "along c": 26.9, "mean": 17.7}, "mean_speed_1e5_m_s": 9.22, "ballistic_conductance_1e15_S_m2": {"(001)": 0.318, "(100)": 0.466, "(110)": 0.46, "(101)": 0.39, "(111)": 0.416}}, "LAK": {"rho_lambda_1e-16_ohm_m2": {"along a": 16.9, "along c": 30.3, "mean": 19.8}, "mean_speed_1e5_m_s": 9.84, "ballistic_conductance_1e15_S_m2": {"(001)": 0.286, "(100)": 0.422, "(110)": 0.413, "(101)": 0.349, "(111)": 0.37}}, "HSE06": {"rho_lambda_1e-16_ohm_m2": {"along a": 16.9, "along c": 30.0, "mean": 19.7}, "mean_speed_1e5_m_s": 10.5, "ballistic_conductance_1e15_S_m2": {"(001)": 0.287, "(100)": 0.422, "(110)": 0.413, "(101)": 0.35, "(111)": 0.372}}, "r²SCAN with spin–orbit coupling": {"rho_lambda_1e-16_ohm_m2": {"along a": 16.8, "along c": 30.1, "mean": 19.7}, "mean_speed_1e5_m_s": 9.54, "ballistic_conductance_1e15_S_m2": {"(001)": 0.286, "(100)": 0.424, "(110)": 0.415, "(101)": 0.351, "(111)": 0.373}}}, "at_0_K": {"Hall_coefficient_1e-10_m3_C": {"r²SCAN": {"equal_mean_free_paths": {"field along a": 4.17, "field along c": -0.891, "mean": 2.48}, "equal_relaxation_times": {"field along a": 5.53, "field along c": 1.42, "mean": 4.16}}}, "largest_change_of_a_component_with_finer_meshes_and_sheets_in_r²SCAN": {"equal_mean_free_paths": {"1e-10_m3_C": 0.009, "percent_of_the_largest_component": 0.2}, "equal_relaxation_times": {"1e-10_m3_C": 0.002, "percent_of_the_largest_component": 0.0}}}, "copper_calculated_likewise": {"Hall_coefficient_at_295_K_1e-10_m3_C": {"with_the_phonons'_scattering": {"r²SCAN": -0.399, "PBEsol": -0.389, "RPBE": -0.477}, "equal_mean_free_paths": {"r²SCAN": -0.357, "PBEsol": -0.358, "LAK": -0.35, "HSE06": -0.375}, "equal_relaxation_times": {"r²SCAN": -0.452, "PBEsol": -0.453, "LAK": -0.444, "HSE06": -0.472}}, "transverse_magnetoresistance_at_100_T_nm_percent": {"r²SCAN": 0.027, "PBEsol": 0.027, "LAK": 0.027, "HSE06": 0.028}}, "structure_in_r²SCAN": {"conventional_cell": {"lengths_A": [8.5748, 8.5748, 7.0593], "angles_deg": [90.0, 90.0, 90.0]}, "primitive_vectors_A": [[-4.2874, 4.2874, 3.5297], [4.2874, -4.2874, 3.5297], [4.2874, 4.2874, -3.5297]], "fractional_sites": [["Mg", 0.2007, 0.2007, 0.4014], ["Mg", 0.7993, 0.7993, 0.5986], ["Mg", 0.2007, 0.7993, 0.0], ["Mg", 0.7993, 0.2007, 0.0], ["Ga", 0.2067, 0.2067, 0.0], ["Ga", 0.7933, 0.7933, 0.0], ["Ga", 0.6162, 0.318, 0.2982], ["Ga", 0.0198, 0.318, 0.7018], ["Ga", 0.318, 0.0198, 0.7018], ["Ga", 0.318, 0.6162, 0.2982], ["Ga", 0.9802, 0.682, 0.2982], ["Ga", 0.3838, 0.682, 0.7018], ["Ga", 0.682, 0.9802, 0.2982], ["Ga", 0.682, 0.3838, 0.7018]]}, "notes_on_the_results": {"doubts": ["For a field along at least one axis, the Hall coefficient's sign depends on the scattering."]}, "run_times": ["r²SCAN relaxation of the crystal, with a search for lower electronic states, in our DFT code (14 atoms): 719 s on 32 vCPUs (Intel Xeon).", "r²SCAN Fermi sheets at 295 K, with their orbits in a magnetic field, in our DFT code, in which at least one calculation stopped for want of memory: 50 s on 16 vCPUs (AMD EPYC).", "r²SCAN Fermi sheets at 295 K, with their orbits in a magnetic field, in our DFT code (14 atoms): 138 s on 16 vCPUs (Intel Xeon).", "r²SCAN Fermi sheets at 0 K, with their orbits in a magnetic field, in our DFT code, 2 runs (14 atoms): 102 to 118 s each on 16 vCPUs (Intel Xeon).", "PBEsol Fermi sheets at 295 K, with their orbits in a magnetic field, in our DFT code, in which at least one calculation stopped for want of memory: 44 s on 16 vCPUs (AMD EPYC).", "PBEsol Fermi sheets at 295 K, with their orbits in a magnetic field, in our DFT code (14 atoms): 84 s on 16 vCPUs (AMD EPYC).", "LAK Fermi sheets at 295 K, with their orbits in a magnetic field, in our DFT code, in which at least one calculation stopped for want of memory: 59 s on 16 vCPUs (AMD EPYC).", "LAK Fermi sheets at 295 K, with their orbits in a magnetic field, in our DFT code (14 atoms): 101 s on 16 vCPUs (Intel Xeon).", "HSE06 Fermi sheets at 295 K, with their orbits in a magnetic field, in our DFT code, in which at least one calculation stopped for want of memory: 135 s on 16 vCPUs (Intel Xeon).", "HSE06 Fermi sheets at 295 K, with their orbits in a magnetic field, in our DFT code (14 atoms): 70 s on 16 vCPUs (AMD EPYC).", "r²SCAN with spin–orbit coupling Fermi sheets at 295 K, with their orbits in a magnetic field, in our DFT code, in which at least one calculation stopped for want of memory: 165 s on 16 vCPUs (AMD EPYC).", "r²SCAN with spin–orbit coupling Fermi sheets at 295 K, with their orbits in a magnetic field, in our DFT code (14 atoms): 126 s on 16 vCPUs (Intel Xeon).", "r²SCAN Fermi sheets at 295 K, for the sum over their triangles, in our DFT code (14 atoms): 1,012 s on 16 vCPUs (Intel Xeon).", "PBEsol Fermi sheets at 295 K, for the sum over their triangles, in our DFT code (14 atoms): 48 s on 16 vCPUs (AMD EPYC).", "LAK Fermi sheets at 295 K, for the sum over their triangles, in our DFT code (14 atoms): 76 s on 16 vCPUs (AMD EPYC).", "HSE06 Fermi sheets at 295 K, for the sum over their triangles, in our DFT code (14 atoms): 67 s on 16 vCPUs (AMD EPYC).", "r²SCAN with spin–orbit coupling Fermi sheets at 295 K, for the sum over their triangles, in our DFT code (14 atoms): 91 s on 16 vCPUs (AMD EPYC)."]}